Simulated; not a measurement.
{"formula": "ZrPd2Cu", "space_group": "Pmmn", "property": "electric field gradients and quadrupole couplings", "method": {"name": "r²SCAN", "program": "our DFT code", "known_error": "In our tests on 74 crystals, 83 quadrupole couplings of various elements lay typically 10% from the measured ones, and within 25% four times in five, though small ones can be far off."}, "notes": ["The gradients are for atoms at rest. Vzz is the tensor's principal value of largest size. A coupling is the size of eQVzz/h, for the isotope's tabulated quadrupole moment Q (Stone, IAEA, INDC(NDS)-0833, 2021).", "The gradient at Pd is what is left of large parts that cancel. In our repeats of gradients over 0.3 × 10²¹ V/m² that passed our other checks, our DFT code's and VASP's sizes differed by over a quarter at 3 of 36 sites of Pd and 12 of 55 of Pt."], "caution": "Some of these results are doubtful; see the notes after them.", "structure": {"origin_choice": 2, "cell": {"a": 4.591, "b": 5.566, "c": 4.865}, "sites": [["Zr", "2a", 0.25, 0.25, 0.1551], ["Pd", "4e", 0.25, 0.5001, 0.6726], ["Cu", "2b", 0.25, 0.75, 0.1902]], "relaxed_in": "r²SCAN", "starting_structure": "a calculated one from the Alexandria database"}, "values": {"sites": {"Zr": {"Vzz_1e21_V_per_m2": 4.38, "asymmetry": 0.02, "isotope": "91Zr", "quadrupole_coupling_size_MHz": 18.6, "highest_NQR_line_MHz": 5.59}, "Pd": {"Vzz_1e21_V_per_m2": -2.97, "asymmetry": 0.56, "isotope": "105Pd", "quadrupole_coupling_size_MHz": 47.4, "highest_NQR_line_MHz": 13.5}, "Cu": {"Vzz_1e21_V_per_m2": 5.5, "asymmetry": 0.19, "Vzz_axis": "along b (towards a neighbouring Zr)", "isotope": "63Cu", "quadrupole_coupling_size_MHz": 29.3, "highest_NQR_line_MHz": 14.7}}}, "ground_state": {"method": "r²SCAN", "program": "our DFT code", "energy_above_hull_meV_per_atom": 24, "magnetic_order": "none"}, "notes_on_the_results": {"notes": ["By Löwdin's projections, Cu's d orbitals hold 9.72 electrons, and dxy + dx²−y² − (dxz + dyz)/2 − dz² is +0.03, with z along the axis of Vzz. These counts move charge from anions to cations, so they compare only between sites with like neighbours, and to about 0.03 electron. A positive imbalance makes Vzz more positive, but uneven p orbitals, which aren't counted, often outweigh it.", "At Zr and Pd, a coarser mesh of k-points may change the gradient by up to a quarter, or by 0.04 × 10²¹ V/m² where it is small."]}, "run_times": {"this_property": ["Our DFT code, r²SCAN single point with electric field gradients, 2 runs (8 atoms): 16 s (1,440 k-points) and 24 s (3,120 k-points) on 16 vCPUs.", "Our DFT code, r²SCAN single point (8 atoms, 756 k-points): 39 s on 4 vCPUs (AMD EPYC).", "Together these used 13 vCPU-minutes."]}}